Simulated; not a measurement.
{"formula": "AgHg4F10", "space_group": "C2/m", "property": "band gap", "method": {"name": "HSE06, without phonons or spin–orbit coupling, but for the values that name the coupling", "program": "dft", "known_error": "We have no test on such magnets, and in our tests on 44 magnetic insulators of 3d metals HSE06 missed the measured gap by 0.7 eV on average."}, "notes": ["Whether the gap is direct is judged in the zone of the magnetic cell, which is twice as large as the crystal's primitive cell and folds its bands.", "That is with the moments along c, and is only an estimate, since a magnet's band edges may be other states in the two methods.", "The remaining notes are on the crystal's structure and ground state.", "r²SCAN can choose the wrong magnetic order, or give one to a crystal that really has none."], "caution": "The crystal's structure or ground state is in some doubt; see the notes after the results.", "structure": {"cell": {"a": 27.643, "b": 3.952, "c": 3.888, "beta": 96.25}, "sites": [["Ag", "2a", 0, 0, 0], ["Hg", "4i", 0.1995, 0, 0.21], ["Hg", "4i", 0.4015, 0, 0.3581], ["F", "4i", 0.0475, 0, 0.6276], ["F", "4i", 0.1482, 0, 0.6685], ["F", "4i", 0.2496, 0, 0.7496], ["F", "4i", 0.3503, 0, 0.8305], ["F", "4i", 0.4513, 0, 0.8785]], "relaxed_in": "r²SCAN", "starting_structure": "a calculated one from the Alexandria database"}, "values": {"band_gap_eV": 2.55, "gap_type": "direct", "least_direct_gap_eV": 2.55, "band_gap_with_spin_orbit_eV": 2.53, "sizes_of_the_largest_moments_within_atomic_spheres_μB": {"Ag": 0.61, "F": 0.11}}, "ground_state": {"method": "r²SCAN", "program": "dft", "energy_above_hull_meV_per_atom": 17, "band_gap_eV": 0.8, "band_gap_with_spin_orbit_eV": 0.79, "magnetic_order": "antiferromagnetic"}, "notes_on_the_results": {"notes": ["The gap with spin–orbit coupling is HSE06's, less the 0.02 eV that the coupling takes from the gap in r²SCAN on this structure.", "The remaining notes are on the crystal's structure and ground state.", "The crystal's relaxation began in space group I4/mmm with 15 atoms in the primitive cell, and didn't keep that symmetry.", "Against the structure on which the magnetic orders were first compared, the lowest one's relaxation strains the crystal by up to 1.9% and shifts atoms by up to 0.31 Å."]}, "run_times": {"this_property": ["HSE06 single point with band energies (30 atoms, 36 k-points, bands at 4 k-points, spin-polarised): 55 s on 32 vCPUs (AMD EPYC)."]}}